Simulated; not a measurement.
{"formula": "NbGa", "space_group": "Cmcm", "property": "orbital make-up of the electronic states", "method": {"name": "r²SCAN, with Löwdin's projections of the states", "program": "our DFT code", "known_error": "In our tests on 61 crystals, our DFT code and VASP agreed within 0.05 eV on a centre and 1 point on a share nine times in ten, but another choice of orbitals often changes a share by 10 to 60% of itself, and typically moves a centre by 0.1 eV, or by 0.3 for an early metal's d and 0.7 for a metal's p."}, "notes": ["Our DFT code projects the states on free atoms' orbitals, made orthogonal by Löwdin's method, and our own script averages over energy, so counts and shares are approximate.", "A shell's centre is the mean energy of the middle 80% of its filled states, over all its element's atoms, and its marks are the means around their 10% and 90% points. Its count includes its share of the bonds, so a formally empty shell has one too.", "Energies are from the Fermi level, and states are counted down to −17 eV. A shell may have gaps between its marks, so its centre is a mean and needn't be a level. Weight in a distant band can pull a mark far out, and the centre too.", "Densities of states are of both spins, and are converged to about 5%, except beside narrow peaks and in dips. Those at the Fermi level are averaged over about 0.1 eV, so beside a steep edge they take in its tail.", "The rest of the states lies in shells that aren't named, such as most elements' outer s, or in no orbital, as between the atoms. Most metals' empty p shells aren't projected on, so their neighbours' counts and shares take in part of that weight."], "values": {"filled_shells": {"Nb 4d": {"electrons_per_atom": 4.3, "centre_eV": -2.21, "lower_mark_eV": -5.5, "upper_mark_eV": -0.7}, "Ga 4s": {"electrons_per_atom": 0.9, "centre_eV": -7.5, "lower_mark_eV": -9.9, "upper_mark_eV": -4.0}, "Ga 4p": {"electrons_per_atom": 2.2, "centre_eV": -3.42, "lower_mark_eV": -7.6, "upper_mark_eV": -1.5}}, "states_at_the_fermi_level_per_eV_per_atom": 0.24, "mean_states_per_eV_per_atom_in_ranges_from_the_fermi_level": {"−1.5 to 0 eV": 0.49, "−0.3 to 0 eV": 0.21, "0 to 0.3 eV": 0.28, "0 to 1.5 eV": 0.53}, "shares_at_the_fermi_level_percent": {"Nb 4d": 90, "Ga 4p": 7, "Ga 4s": 1, "the rest": 2}, "states_at_the_fermi_level_per_eV_per_atom_of_its_element": {"Nb 4d": 0.43, "Ga 4s": 0.003, "Ga 4p": 0.034}}, "structure": {"cell": {"a": 3.546, "b": 9.926, "c": 3.745}, "sites": [["Nb", "4c", 0, 0.1554, 0.25], ["Ga", "4c", 0, 0.421, 0.25]], "relaxed_in": "r²SCAN", "starting_structure": "a calculated one from the Alexandria database"}, "ground_state": {"method": "r²SCAN", "program": "our DFT code", "energy_above_hull_meV_per_atom": 9, "magnetic_order": "none"}, "notes_on_the_results": {"notes": ["Within 1.5 eV of the Fermi level the density of states, per eV and atom and averaged over about 0.1 eV, is highest (1.08) at the lower end of that range. Within 1.5 eV of the Fermi level it is lowest (0.21) at −0.15 eV."]}, "run_times": {"this_property": ["Our DFT code, r²SCAN single point with density of states (4 atoms, 1,210 k-points, 7,200-point k-mesh for the density of states): 14 s on 16 vCPUs (AMD EPYC)."]}}